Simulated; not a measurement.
{"formula": "K2MgZrSe4", "space_group": "P2/m", "property": "orbital make-up of the electronic states", "method": {"name": "r²SCAN+rVV10, with Löwdin's projections of the states", "program": "our DFT code", "known_error": "In our tests on 61 crystals, our DFT code and VASP agreed within 0.05 eV on a centre and 1 point on a share nine times in ten, but another choice of orbitals often changes a share by 10 to 60% of itself, and typically moves a centre by 0.1 eV, or by 0.3 for an early metal's d and 0.7 for a metal's p."}, "notes": ["Our DFT code projects the states on free atoms' orbitals, made orthogonal by Löwdin's method, and our own script averages over energy, so counts and shares are approximate.", "A shell's centre is the mean energy of the middle 80% of its filled states, over all its element's atoms, and its marks are the means around their 10% and 90% points. Its count includes its share of the bonds, so a formally empty shell has one too.", "Energies are from the valence-band top, and states are counted down to −17 eV. A shell may have gaps between its marks, so its centre is a mean and needn't be a level. Weight in a distant band can pull a mark far out, and the centre too.", "The shares of the highest filled and the lowest empty state are means over any states that are degenerate with them. Those within 0.3 eV can differ, since a flatter band nearby can outweigh that state.", "The rest of the states lies in shells that aren't named, such as most elements' outer s, or in no orbital, as between the atoms. Most metals' empty p shells aren't projected on, so their neighbours' counts and shares take in part of that weight.", "These states are calculated without spin–orbit coupling, which would split Se 4p.", "The remaining notes are on the crystal's structure and ground state.", "The gap in r²SCAN+rVV10 is typically 20 to 30% too narrow, by our tests."], "structure": {"cell": {"a": 6.924, "b": 3.983, "c": 7.846, "beta": 107.21}, "sites": [["K", "1a", 0, 0, 0], ["K", "1e", 0.5, 0.5, 0], ["Mg", "1f", 0, 0.5, 0.5], ["Zr", "1g", 0.5, 0, 0.5], ["Se", "2m", 0.2379, 0, 0.6943], ["Se", "2n", 0.2732, 0.5, 0.2991]], "relaxed_in": "r²SCAN+rVV10", "starting_structure": "a calculated one from the Alexandria database"}, "values": {"filled_shells": {"K 3p": {"electrons_per_atom": 6.0, "centre_eV": -13.51, "lower_mark_eV": -13.8, "upper_mark_eV": -13.0}, "Zr 4d": {"electrons_per_atom": 2.6, "centre_eV": null, "lower_mark_eV": null, "upper_mark_eV": -1.3}, "Se 4p": {"electrons_per_atom": 5.0, "centre_eV": -1.9, "lower_mark_eV": -3.4, "upper_mark_eV": -0.5}}, "shares_within_0.3_eV_of_the_valence_band_top_percent": {"Se 4p": 96, "Zr 4d": 1, "the rest": 2}, "shares_within_0.3_eV_of_the_conduction_band_bottom_percent": {"Zr 4d": 79, "Se 4p": 11, "the rest": 10}, "shares_of_the_highest_filled_state_percent": {"Se 4p": 98, "the rest": 2}, "shares_of_the_lowest_empty_state_percent": {"Zr 4d": 81, "Se 4p": 6, "the rest": 13}}, "ground_state": {"method": "r²SCAN+rVV10", "program": "our DFT code", "energy_above_hull_meV_per_atom": 0, "magnetic_order": "none"}, "notes_on_the_results": {"notes": ["Part of Zr 4d lies far down, among the s bands, which pull its lower mark down to −8.6 eV, and can pull its centre too, which comes out at −2.83 eV, so neither is given as a value.", "The highest energy at which K 3p holds most of the states is −13.16 eV, and the next band begins 0.25 eV above that."]}, "run_times": {"this_property": ["Our DFT code, r²SCAN+rVV10 single point with density of states (8 atoms, 112 k-points, 1,008-point k-mesh for the density of states): 59 s on 16 vCPUs (Intel Xeon)."]}}